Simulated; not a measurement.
{"material": "amorphous SiO₂ on monolayer WSe₂", "family": "amorphous insulators on monolayer channels", "design": {"channel": "WSe2", "host": "Si", "guest": null, "share": 0.3, "nitrogen": 0}, "what": "one periodic stack of amorphous SiO₂ and monolayer WSe₂, with two interfaces", "formula": "W12H8O96Se24Si46", "method": "A stack is periodic, with one perfect trigonal prismatic sheet of 12 formula units between the two faces of a film of the insulator. The film was melted and quenched alone by the learned potential PET-MAD, with every mass set to 25 u, and four hydrogens on each face, which extra anions balance (two H₂O in an oxide). Restraints kept it within 21 Å, the anions apart, and each hydrogen on an anion near its face. That potential, with D3's dispersion, laid the sheet on the film and set the stack's height. Then r²SCAN+rVV10 relaxed its atoms for up to about eight steps at Γ, and r²SCAN at one other k-point lined up the sheet and the film's middle by the potentials at their atoms. The insulator's edges are medians over 6 cells of the glass alone, which PET-MAD quenched and r²SCAN relaxed. They are from PBE0 with 1/ε∞ of exact exchange, in one snapshot of PET-MAD's zero-point and 300 K vibrations. The sheet is cut from the 2H crystal, as r²SCAN+rVV10 relaxes that. Its edges are the free sheet's in HSE06, each moved as spin–orbit coupling moves r²SCAN's. The code is our DFT code, but for the crystal, the spin–orbit shifts and the glass's ε∞, which are VASP's.", "check_against_measurements": {"summary": "This method failed its check, against 20 barriers for holes by photoemission on MoS₂ and WS₂ of one or more layers. A change of insulator was 1.31 eV off (root mean square), where 0.5 was allowed and predicting no change gives 1.28. The values were 1.0 eV off, and the worst, one each of TiO₂ and ZnO, 2.5 eV. Three changes of channel on silica were 0.95 eV off, against 0.57. Six conduction edges by internal photoemission were from 0.4 eV too low to 1.4 eV too high. These figures are from before hydrogen was tethered to the anions in the melt. The channel's gap, which the barrier for electrons subtracts, is unchecked, as are the density, the permittivity and the bonds.", "properties": {}}, "caveats": ["The barriers rest on the dipoles of the film's faces, which the potential and the assumed amount of hydrogen set, and the standard errors leave that out. The potential feels no long-range field, and nothing keeps a film unpolarised. So a stack's barriers are for the film's middle, between faces whose own can differ by 2 eV. An insulator that is grown on a sheet may meet it quite differently, and its screening of the sheet's gap isn't included.", "A stack has a gap if r²SCAN gives it over 0.3 eV at its one k-point. The others are averaged in, and the mean is unsound if they are the majority.", "By our own rule, a cell is partly crystallised if its cations' strongest Bragg peak is over half a perfect crystal's. Glassy ones have 0.15 to 0.4 of it, and some lie between.", "The hybrid's gaps of these glasses can miss those of real films by about 2 eV either way. Silica's is 9.9 eV against a measured 8.9 (Afanas'ev and Stesmans, 2000).", "The quick quench leaves defects in some films, such as molecules of water, or silicon with under four anions."], "against_photoemission": "In this design's estimate for four sheets, against channels of more than one layer, the insulator's conduction edge over the channel's valence edge is 0.70 eV below one group's measured value.", "this_stack": {"electron_barrier_ev": 0.751, "hole_barrier_ev": 7.316, "r2scan_gap_at_one_k_point_ev": 1.684}, "mean_of_all_stacks": {"electron_barrier_ev": 2.394, "hole_barrier_ev": 5.673, "percent_with_a_gap": 93.75}, "partly_crystallised": false, "strongest_bragg_peak_of_the_cations": 0.257, "closest_pair_across_without_hydrogen": {"atoms": "Se–O", "angstrom": 2.73}, "hydrogens_on_no_anion": 0, "quench_ps": 13.8, "structure_from_learned_potential": {"lattice_angstrom": [[11.424, 0.0, 0.0], [-5.712, 9.894, 0.0], [0.0, 0.0, 29.132]], "sites_fractional": [["W", 0.171, 0.6574, 0.0542], ["Se", 0.8387, 0.3246, 0.9961], ["Se", 0.8382, 0.3244, 0.1106], ["W", 0.3386, 0.9907, 0.0537], ["Se", 0.0063, 0.6578, 0.9963], ["Se", 0.0045, 0.6576, 0.1113], ["W", 0.1699, 0.1558, 0.0543], ["Se", 0.8384, 0.8233, 0.9962], ["Se", 0.8374, 0.8234, 0.1103], ["W", 0.337, 0.49, 0.0539], ["Se", 0.0049, 0.1566, 0.9965], ["Se", 0.0031, 0.1563, 0.1109], ["W", 0.5049, 0.8251, 0.0535], ["Se", 0.1704, 0.4902, 0.9972], ["Se", 0.1702, 0.4894, 0.1111], ["W", 0.504, 0.3228, 0.0537], ["Se", 0.1718, 0.9907, 0.9967], ["Se", 0.1711, 0.9893, 0.1107], ["W", 0.6708, 0.6579, 0.0532], ["Se", 0.3355, 0.3212, 0.9978], ["Se", 0.338, 0.3239, 0.111], ["W", 0.8374, 0.9904, 0.0534], ["Se", 0.5033, 0.6571, 0.9968], ["Se", 0.504, 0.6582, 0.1101], ["W", 0.6721, 0.157, 0.0536], ["Se", 0.3371, 0.8235, 0.9966], ["Se", 0.3386, 0.8246, 0.1109], ["W", 0.8412, 0.4921, 0.0531], ["Se", 0.5054, 0.1574, 0.9967], ["Se", 0.5053, 0.1576, 0.1107], ["W", 0.0052, 0.8229, 0.0534], ["Se", 0.6725, 0.4906, 0.9967], ["Se", 0.6724, 0.4906, 0.1094], ["W", 0.0037, 0.3227, 0.0537], ["Se", 0.6715, 0.9907, 0.9961], ["Se", 0.6714, 0.9906, 0.1108], ["O", 0.1733, 0.3559, 0.7433], ["Si", 0.4237, 0.952, 0.7139], ["O", 0.5949, 0.5972, 0.2005], ["O", 0.3075, 0.386, 0.6676], ["O", 0.9118, 0.1471, 0.4724], ["O", 0.2019, 0.2153, 0.5969], ["O", 0.7422, 0.9123, 0.736], ["O", 0.1493, 0.897, 0.5152], ["O", 0.9159, 0.2388, 0.3095], ["Si", 0.9535, 0.6562, 0.3889], ["O", 0.2573, 0.1985, 0.5068], ["Si", 0.4978, 0.8648, 0.5485], ["O", 0.8652, 0.404, 0.6264], ["O", 0.9342, 0.308, 0.7792], ["Si", 0.0308, 0.9327, 0.5038], ["O", 0.9311, 0.0866, 0.3794], ["O", 0.4, 0.0645, 0.7394], ["O", 0.5229, 0.0803, 0.4574], ["O", 0.7926, 0.8046, 0.8184], ["Si", 0.3337, 0.4644, 0.4571], ["O", 0.892, 0.5961, 0.9186], ["O", 0.5103, 0.3121, 0.4549], ["O", 0.9671, 0.3979, 0.4833], ["Si", 0.695, 0.8157, 0.3208], ["O", 0.2858, 0.1263, 0.4131], ["Si", 0.8204, 0.6876, 0.7974], ["Si", 0.3324, 0.3442, 0.6183], ["O", 0.0438, 0.8227, 0.2935], ["Si", 0.0195, 0.4684, 0.6488], ["Si", 0.3619, 0.1393, 0.3648], ["Si", 0.2759, 0.0824, 0.7577], ["O", 0.5486, 0.927, 0.5988], ["O", 0.1202, 0.6252, 0.638], ["Si", 0.5732, 0.2243, 0.4316], ["O", 0.3693, 0.2599, 0.3341], ["Si", 0.0151, 0.8556, 0.7204], ["O", 0.2529, 0.2921, 0.8721], ["Si", 0.7647, 0.9148, 0.793], ["O", 0.1421, 0.4837, 0.8213], ["O", 0.7065, 0.0393, 0.421], ["O", 0.5879, 0.1773, 0.6055], ["O", 0.9414, 0.1771, 0.7073], ["O", 0.4163, 0.5705, 0.4174], ["O", 0.4549, 0.4771, 0.4984], ["O", 0.7058, 0.5505, 0.4893], ["O", 0.0386, 0.1009, 0.2982], ["O", 0.2857, 0.0002, 0.3355], ["Si", 0.258, 0.1534, 0.8621], ["O", 0.3714, 0.4716, 0.5831], ["O", 0.2971, 0.1447, 0.8087], ["Si", 0.9004, 0.0324, 0.7292], ["Si", 0.8772, 0.2747, 0.6057], ["O", 0.4363, 0.4315, 0.7452], ["O", 0.5138, 0.6816, 0.7689], ["Si", 0.9841, 0.3669, 0.8302], ["O", 0.0396, 0.3526, 0.6203], ["Si", 0.8849, 0.7133, 0.3041], ["O", 0.0988, 0.789, 0.379], ["Si", 0.4887, 0.2212, 0.5825], ["Si", 0.2322, 0.6103, 0.855], ["O", 0.5265, 0.4633, 0.2799], ["Si", 0.3939, 0.5551, 0.5375], ["Si", 0.5195, 0.547, 0.7826], ["O", 0.4747, 0.4655, 0.9153], ["O", 0.1162, 0.0217, 0.8757], ["O", 0.6082, 0.9553, 0.5096], ["O", 0.0939, 0.285, 0.5311], ["O", 0.9661, 0.2437, 0.8629], ["Si", 0.896, 0.3936, 0.4346], ["O", 0.1295, 0.6573, 0.8753], ["O", 0.4867, 0.8224, 0.4363], ["O", 0.4815, 0.7132, 0.5466], ["O", 0.0839, 0.0591, 0.2126], ["O", 0.0491, 0.4973, 0.2703], ["O", 0.7331, 0.3276, 0.4382], ["Si", 0.9562, 0.2682, 0.5099], ["O", 0.8218, 0.7937, 0.3314], ["Si", 0.4126, 0.3061, 0.2812], ["O", 0.7632, 0.9763, 0.31], ["O", 0.0682, 0.0257, 0.4571], ["O", 0.192, 0.8586, 0.6013], ["Si", 0.6299, 0.6029, 0.2541], ["O", 0.2805, 0.5253, 0.4977], ["Si", 0.293, 0.3389, 0.7209], ["Si", 0.8682, 0.1383, 0.419], ["O", 0.3726, 0.1562, 0.8961], ["O", 0.7879, 0.6398, 0.2605], ["O", 0.4467, 0.3002, 0.6193], ["Si", 0.58, 0.9752, 0.4564], ["O", 0.0248, 0.0246, 0.5454], ["Si", 0.3609, 0.4511, 0.8776], ["O", 0.3626, 0.7315, 0.8291], ["O", 0.8914, 0.7356, 0.7476], ["O", 0.0227, 0.4421, 0.7028], ["O", 0.2341, 0.3157, 0.4376], ["Si", 0.2129, 0.1651, 0.4523], ["Si", 0.5649, 0.4153, 0.4977], ["O", 0.9145, 0.2901, 0.402], ["O", 0.3639, 0.0852, 0.5612], ["Si", 0.1437, 0.1807, 0.5461], ["O", 0.2583, 0.1836, 0.7229], ["Si", 0.2647, 0.924, 0.5536], ["O", 0.8804, 0.601, 0.3395], ["O", 0.2366, 0.7616, 0.3072], ["O", 0.4439, 0.5044, 0.8311], ["O", 0.979, 0.9685, 0.7024], ["O", 0.7767, 0.1339, 0.6312], ["O", 0.9726, 0.543, 0.4147], ["Si", 0.7767, 0.6962, 0.4632], ["Si", 0.9116, 0.0973, 0.3245], ["O", 0.6621, 0.7332, 0.448], ["O", 0.2943, 0.5438, 0.8918], ["O", 0.9195, 0.0471, 0.7865], ["O", 0.0473, 0.7903, 0.6765], ["O", 0.5644, 0.3365, 0.5427], ["O", 0.4451, 0.8642, 0.752], ["O", 0.8583, 0.6919, 0.4195], ["O", 0.2739, 0.2785, 0.2561], ["O", 0.3544, 0.8562, 0.5371], ["O", 0.5933, 0.7691, 0.364], ["Si", 0.9586, 0.5912, 0.8723], ["O", 0.6296, 0.9046, 0.8157], ["Si", 0.007, 0.3483, 0.2712], ["Si", 0.4845, 0.7943, 0.7921], ["O", 0.5175, 0.1857, 0.3795], ["Si", 0.1655, 0.7813, 0.6499], ["O", 0.1431, 0.9331, 0.7549], ["Si", 0.614, 0.0638, 0.63], ["Si", 0.0195, 0.3224, 0.7337], ["O", 0.0528, 0.2722, 0.2347], ["O", 0.9177, 0.6615, 0.83], ["O", 0.8524, 0.2391, 0.5515], ["O", 0.9056, 0.4365, 0.8528], ["O", 0.6679, 0.5627, 0.7878], ["O", 0.4752, 0.223, 0.2561], ["Si", 0.5427, 0.7272, 0.4156], ["O", 0.8825, 0.8034, 0.4992], ["Si", 0.1149, 0.1748, 0.2502], ["O", 0.2998, 0.8509, 0.6809], ["O", 0.5549, 0.0296, 0.6809], ["O", 0.615, 0.7251, 0.2768], ["Si", 0.1684, 0.8429, 0.3284], ["H", 0.4196, 0.1264, 0.2541], ["H", 0.1762, 0.6737, 0.2931], ["H", 0.0597, 0.9719, 0.2253], ["H", 0.6251, 0.5509, 0.1801], ["H", 0.9569, 0.2547, 0.8951], ["H", 0.0416, 0.991, 0.8547], ["H", 0.566, 0.5317, 0.907], ["H", 0.4438, 0.2459, 0.9037]]}, "structure_after_r2scan": {"lattice_angstrom": [[11.424, 0.0, 0.0], [-5.712, 9.894, 0.0], [0.0, 0.0, 29.132]], "sites_fractional": [["W", 0.1529, 0.639, 0.0573], ["Se", 0.8207, 0.3064, 0.999], ["Se", 0.8199, 0.3057, 0.1141], ["W", 0.3192, 0.9716, 0.0566], ["Se", 0.9884, 0.6391, 0.9991], ["Se", 0.9866, 0.6385, 0.1147], ["W", 0.1513, 0.137, 0.0574], ["Se", 0.8202, 0.805, 0.999], ["Se", 0.8194, 0.8052, 0.1139], ["W", 0.319, 0.4715, 0.0566], ["Se", 0.9861, 0.1385, 0.9995], ["Se", 0.9842, 0.1378, 0.114], ["W", 0.486, 0.8063, 0.0564], ["Se", 0.1521, 0.4721, 0.9996], ["Se", 0.153, 0.4715, 0.1143], ["W", 0.4847, 0.3045, 0.0565], ["Se", 0.1517, 0.971, 0.9994], ["Se", 0.1523, 0.97, 0.114], ["W", 0.6526, 0.6396, 0.0563], ["Se", 0.3155, 0.3018, 0.0002], ["Se", 0.319, 0.3052, 0.1143], ["W", 0.8188, 0.9714, 0.0565], ["Se", 0.4855, 0.6396, 0.9994], ["Se", 0.4852, 0.6397, 0.1133], ["W", 0.6535, 0.1395, 0.0565], ["Se", 0.3182, 0.8048, 0.9992], ["Se", 0.3202, 0.8061, 0.1142], ["W", 0.8228, 0.4735, 0.0565], ["Se", 0.486, 0.1387, 0.9993], ["Se", 0.486, 0.1386, 0.1138], ["W", 0.986, 0.8036, 0.0567], ["Se", 0.6545, 0.4721, 0.9996], ["Se", 0.6538, 0.4718, 0.1126], ["W", 0.9859, 0.3053, 0.0569], ["Se", 0.653, 0.9726, 0.9991], ["Se", 0.6527, 0.9724, 0.1138], ["O", 0.1642, 0.3446, 0.7417], ["Si", 0.4285, 0.9521, 0.7122], ["O", 0.5886, 0.5779, 0.2046], ["O", 0.3169, 0.3934, 0.6691], ["O", 0.9259, 0.1574, 0.4705], ["O", 0.2089, 0.2212, 0.5979], ["O", 0.7409, 0.9054, 0.7333], ["O", 0.16, 0.9049, 0.5131], ["O", 0.9158, 0.2473, 0.3092], ["Si", 0.9576, 0.6646, 0.3901], ["O", 0.2682, 0.2064, 0.5076], ["Si", 0.5063, 0.8704, 0.5471], ["O", 0.8696, 0.4048, 0.6247], ["O", 0.9277, 0.302, 0.7788], ["Si", 0.041, 0.9408, 0.5032], ["O", 0.9408, 0.0986, 0.3773], ["O", 0.4042, 0.0652, 0.7363], ["O", 0.5344, 0.0889, 0.4592], ["O", 0.7855, 0.7905, 0.8141], ["Si", 0.343, 0.4716, 0.4572], ["O", 0.8842, 0.6026, 0.9126], ["O", 0.5231, 0.3227, 0.4554], ["O", 0.9824, 0.4072, 0.4832], ["Si", 0.7076, 0.8235, 0.3204], ["O", 0.3014, 0.1345, 0.4155], ["Si", 0.8206, 0.6791, 0.7924], ["Si", 0.3391, 0.3499, 0.6199], ["O", 0.0587, 0.827, 0.2954], ["Si", 0.0219, 0.468, 0.6488], ["Si", 0.3751, 0.1459, 0.3664], ["Si", 0.2785, 0.0808, 0.7548], ["O", 0.5525, 0.9318, 0.5976], ["O", 0.1247, 0.6243, 0.6383], ["Si", 0.5853, 0.2327, 0.433], ["O", 0.382, 0.2669, 0.3369], ["Si", 0.0175, 0.8563, 0.7169], ["O", 0.2618, 0.3035, 0.8622], ["Si", 0.7609, 0.9036, 0.7905], ["O", 0.1384, 0.477, 0.8198], ["O", 0.7176, 0.0501, 0.4209], ["O", 0.5939, 0.1814, 0.6059], ["O", 0.932, 0.1711, 0.7066], ["O", 0.4259, 0.5781, 0.4179], ["O", 0.4628, 0.4827, 0.4991], ["O", 0.7137, 0.5599, 0.4926], ["O", 0.0425, 0.1146, 0.294], ["O", 0.2967, 0.0048, 0.3394], ["Si", 0.2401, 0.152, 0.856], ["O", 0.3776, 0.4762, 0.5838], ["O", 0.2997, 0.1415, 0.8054], ["Si", 0.8977, 0.0273, 0.7278], ["Si", 0.8832, 0.2767, 0.6043], ["O", 0.423, 0.4191, 0.7515], ["O", 0.5096, 0.6744, 0.7655], ["Si", 0.9808, 0.3619, 0.8301], ["O", 0.0446, 0.3539, 0.6199], ["Si", 0.8986, 0.7226, 0.3041], ["O", 0.1015, 0.7999, 0.3822], ["Si", 0.494, 0.2249, 0.5833], ["Si", 0.2289, 0.6056, 0.8531], ["O", 0.5465, 0.4767, 0.2887], ["Si", 0.4003, 0.5596, 0.5382], ["Si", 0.5224, 0.5458, 0.7832], ["O", 0.4622, 0.4521, 0.9186], ["O", 0.0823, 0.0401, 0.859], ["O", 0.62, 0.9593, 0.5089], ["O", 0.1041, 0.2911, 0.5313], ["O", 0.9623, 0.2349, 0.8604], ["Si", 0.9073, 0.4036, 0.4354], ["O", 0.1262, 0.6532, 0.8722], ["O", 0.4967, 0.8319, 0.435], ["O", 0.4875, 0.7179, 0.5466], ["O", 0.1385, 0.1155, 0.2104], ["O", 0.0507, 0.5147, 0.2801], ["O", 0.7447, 0.3347, 0.4413], ["Si", 0.9681, 0.2752, 0.5091], ["O", 0.8384, 0.8076, 0.3306], ["Si", 0.4229, 0.3234, 0.2845], ["O", 0.7687, 0.9834, 0.31], ["O", 0.0783, 0.0353, 0.457], ["O", 0.1965, 0.8517, 0.5976], ["Si", 0.6409, 0.606, 0.2561], ["O", 0.2885, 0.5308, 0.498], ["Si", 0.2898, 0.3342, 0.7218], ["Si", 0.8792, 0.1493, 0.4174], ["O", 0.3215, 0.1209, 0.8949], ["O", 0.8012, 0.6487, 0.2609], ["O", 0.4528, 0.3049, 0.6197], ["Si", 0.5908, 0.9833, 0.4561], ["O", 0.036, 0.0311, 0.5454], ["Si", 0.3697, 0.4565, 0.8769], ["O", 0.3572, 0.7255, 0.8253], ["O", 0.8929, 0.7349, 0.7426], ["O", 0.0187, 0.4373, 0.7024], ["O", 0.2444, 0.3227, 0.4378], ["Si", 0.2246, 0.1729, 0.4529], ["Si", 0.574, 0.4221, 0.499], ["O", 0.9246, 0.3019, 0.4015], ["O", 0.3687, 0.0884, 0.5622], ["Si", 0.1538, 0.1872, 0.5468], ["O", 0.2592, 0.1803, 0.7192], ["Si", 0.2731, 0.9277, 0.5518], ["O", 0.8868, 0.6092, 0.3408], ["O", 0.2467, 0.7628, 0.316], ["O", 0.4755, 0.5282, 0.8355], ["O", 0.981, 0.9702, 0.6999], ["O", 0.7824, 0.1344, 0.6286], ["O", 0.9794, 0.5536, 0.4165], ["Si", 0.782, 0.703, 0.4648], ["Si", 0.9171, 0.108, 0.3221], ["O", 0.6674, 0.7408, 0.4507], ["O", 0.2965, 0.5445, 0.8892], ["O", 0.9168, 0.0368, 0.785], ["O", 0.0517, 0.7947, 0.672], ["O", 0.5705, 0.3396, 0.5432], ["O", 0.4457, 0.8599, 0.7492], ["O", 0.8558, 0.6927, 0.4201], ["O", 0.287, 0.3146, 0.2641], ["O", 0.3657, 0.8651, 0.5334], ["O", 0.6087, 0.7751, 0.3649], ["Si", 0.9548, 0.5886, 0.8695], ["O", 0.6274, 0.8967, 0.813], ["Si", 0.012, 0.3678, 0.2747], ["Si", 0.4813, 0.7869, 0.7898], ["O", 0.5316, 0.1933, 0.381], ["Si", 0.1706, 0.7822, 0.6477], ["O", 0.1475, 0.9307, 0.7502], ["Si", 0.6201, 0.0669, 0.6295], ["Si", 0.0117, 0.3155, 0.7335], ["O", 0.0684, 0.3043, 0.2376], ["O", 0.9188, 0.6494, 0.8223], ["O", 0.8611, 0.2435, 0.5498], ["O", 0.9031, 0.4306, 0.8529], ["O", 0.6689, 0.5565, 0.7798], ["O", 0.4706, 0.2333, 0.256], ["Si", 0.5525, 0.7349, 0.4158], ["O", 0.8925, 0.8125, 0.499], ["Si", 0.1333, 0.208, 0.2506], ["O", 0.3073, 0.8556, 0.6771], ["O", 0.5631, 0.0309, 0.6804], ["O", 0.628, 0.7321, 0.2769], ["Si", 0.1784, 0.8489, 0.332], ["H", 0.4222, 0.1828, 0.2293], ["H", 0.1868, 0.6774, 0.3003], ["H", 0.0609, 0.0339, 0.1998], ["H", 0.6264, 0.5467, 0.181], ["H", 0.9613, 0.2425, 0.8933], ["H", 0.0213, 0.0519, 0.839], ["H", 0.5588, 0.509, 0.915], ["H", 0.3861, 0.1948, 0.9134]]}, "definitions": "The barrier for holes is the channel's valence edge less the insulator's, and that for electrons is the insulator's conduction edge less the channel's. By our own rule, the glass's valence edge passes over one filled level for every 20 anions, which in oxides usually puts it 0.2 to 0.7 eV under the highest, and with nitrogen can put it further. Its conduction edge passes over up to as many empty levels that are spread over fewer than ten atoms.", "run_times": ["r²SCAN and HSE06 on the channel in our DFT code, 2 runs (3 to 12 atoms): 24 to 45 s each on 16 vCPUs (AMD EPYC, Intel Xeon).", "melt, quench and vibrations of the glass with PET-MAD, 6 runs (117 atoms): 2,438 to 2,602 s each on 4 vCPUs (AMD EPYC).", "r²SCAN relaxation of the glass in our DFT code, 6 runs (117 atoms): 114 to 294 s each on 16 vCPUs (AMD EPYC, Intel Xeon).", "levels of the glass in our DFT code, once with HSE06 and twice with dielectric-dependent PBE0, 6 runs (117 atoms): 205 to 374 s each on 16 vCPUs (AMD EPYC, Intel Xeon).", "melt and quench of the film with PET-MAD, 16 runs (150 atoms): 1,723 to 2,804 s each on 4 vCPUs (AMD EPYC).", "relaxation of the sheet on the film with PET-MAD and D3, 16 runs (186 atoms): 330 to 785 s each on 4 vCPUs (AMD EPYC).", "r²SCAN+rVV10 relaxation of the stack in our DFT code, 16 runs (186 atoms): 70 to 357 s each on 16 vCPUs (AMD EPYC, Intel Xeon)."]}